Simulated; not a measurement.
{"formula": "CrMnRhGa", "space_group": "F-43m", "property": "orbital make-up of the electronic states", "method": {"name": "r²SCAN, with Löwdin's projections of the states", "program": "our DFT code", "known_error": "In our tests on 61 crystals, our DFT code and VASP agreed within 0.05 eV on a centre and 1 point on a share nine times in ten, but another choice of orbitals often changes a share by 10 to 60% of itself, and typically moves a centre by 0.1 eV, or by 0.3 for an early metal's d and 0.7 for a metal's p."}, "notes": ["Our DFT code projects the states on free atoms' orbitals, made orthogonal by Löwdin's method, and our own script averages over energy, so counts and shares are approximate.", "A shell's centre is the mean energy of the middle 80% of its filled states, over all its element's atoms, and its marks are the means around their 10% and 90% points. Its count includes its share of the bonds, so a formally empty shell has one too.", "Energies are from the Fermi level, and states are counted down to −12 eV, or −17 for Cr 3d, Ga 4s and Ga 4p. A shell may have gaps between its marks, so its centre is a mean and needn't be a level. Weight in a distant band can pull a mark far out, and the centre too.", "Densities of states are of both spins, and are converged to about 5%, except beside narrow peaks and in dips. Those at the Fermi level are averaged over about 0.1 eV, so beside a steep edge they take in its tail.", "The rest of the states lies in shells that aren't named, such as most elements' outer s, or in no orbital, as between the atoms. Most metals' empty p shells aren't projected on, so their neighbours' counts and shares take in part of that weight.", "The remaining notes are on the crystal's structure and ground state.", "r²SCAN can give a metal moments that are too large, or that the real one lacks, and can choose the wrong order."], "structure": {"cell": {"a": 6.044}, "sites": [["Cr", "4a", 0, 0, 0], ["Mn", "4c", 0.25, 0.25, 0.25], ["Rh", "4b", 0.5, 0.5, 0.5], ["Ga", "4d", 0.75, 0.75, 0.75]], "relaxed_in": "r²SCAN", "starting_structure": "a calculated one from the Alexandria database"}, "values": {"filled_shells": {"Cr 3d": {"electrons_per_atom": 5.0, "centre_eV": -2.43, "lower_mark_eV": -4.5, "upper_mark_eV": -1.0}, "Mn 3d": {"electrons_per_atom": 5.5, "centre_eV": -3.06, "lower_mark_eV": -4.6, "upper_mark_eV": -1.4}, "Rh 4d": {"electrons_per_atom": 8.4, "centre_eV": -2.99, "lower_mark_eV": -4.9, "upper_mark_eV": -1.3}, "Ga 4s": {"electrons_per_atom": 1.2, "centre_eV": -7.35, "lower_mark_eV": -9.0, "upper_mark_eV": -2.2}, "Ga 4p": {"electrons_per_atom": 2.6, "centre_eV": -3.63, "lower_mark_eV": -5.8, "upper_mark_eV": -0.9}}, "states_at_the_fermi_level_per_eV_per_atom": 0.37, "mean_states_per_eV_per_atom_in_ranges_from_the_fermi_level": {"−1.5 to 0 eV": 0.52, "−0.3 to 0 eV": 0.37, "0 to 0.3 eV": 0.36, "0 to 1.5 eV": 0.54}, "shares_at_the_fermi_level_percent": {"Cr 3d": 42, "Rh 4d": 18, "Ga 4p": 17, "Mn 3d": 12, "Ga 4s": 2, "the rest": 9}, "states_at_the_fermi_level_per_eV_per_atom_of_its_element": {"Cr 3d": 0.62, "Mn 3d": 0.18, "Rh 4d": 0.26, "Ga 4s": 0.028, "Ga 4p": 0.25}}, "ground_state": {"method": "r²SCAN", "program": "our DFT code", "energy_above_hull_meV_per_atom": 0, "magnetic_order": "ferrimagnetic"}, "notes_on_the_results": {"notes": ["Within 1.5 eV of the Fermi level the density of states, per eV and atom and averaged over about 0.1 eV, is highest (1.28) at the lower end of that range. Within 1.5 eV of the Fermi level it is lowest (0.34) at +0.30 eV."]}, "run_times": {"this_property": ["Our DFT code, r²SCAN single point with density of states (4 atoms, 10×10×10 k-mesh, 19×19×19 k-mesh for the density of states, spin-polarised): 40 s on 4 vCPUs (AMD EPYC)."]}}